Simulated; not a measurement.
{"formula": "MnNbF6", "space_group": "Fm-3m", "property": "phonon spectrum", "method": {"name": "harmonic phonons by finite displacements in r²SCAN+U", "program": "Our DFT code for the forces and phonopy 4.13 for the dynamical matrices, with our own scripts for the force constants, their interpolation and the sums", "known_error": "In our tests of r²SCAN, 11 of 136 crystals with a measured structure had an imaginary mode, and in 7 crystals whose lowest mode was at 20i to 73i cm⁻¹, VASP's lay within 9 cm⁻¹ of it. Those tests had phonopy's usual interpolation, and not this one, which hasn't been tested against measurement. It's least sure for the softest sound waves, which it can make too stiff or too soft, above all in layers, chains or molecules."}, "notes": ["The force constants are from frozen waves at 4 distinct wavevectors, on a superlattice that is at least 11 Å across.", "Its magnetic state has less symmetry than its space group, as has any distortion that comes with it, which can split modes, and where it makes two kinds of one named point, the softer is listed.", "The LO–TO splitting is from Born charges and ε∞ found by perturbation theory in our DFT code with PBEsol+U, on the crystal as relaxed in PBEsol+U, with a U of 3.9 eV on Mn and 3.5 eV on Nb, so the longitudinal modes and the highest frequency are less sure than the rest.", "The optical frequencies at Γ are without the shift of the longitudinal modes.", "The zone's boundary is listed only where a wave doubles the cell.", "A negative frequency is an imaginary one.", "The remaining notes are on the crystal's structure and ground state.", "r²SCAN+U can choose the wrong magnetic order, or give one to a crystal that really has none."], "caution": "Some of these results are doubtful; see the notes after them.", "values": {"has_imaginary_modes": true, "most_imaginary_frequency_cm-1": -80, "most_imaginary_at": "X", "highest_frequency_cm-1": 660, "optical_frequencies_at_gamma_cm-1": [-42, -29, -29, 95, 95, 106, 137, 137, 148, 180, 186, 186, 241, 287, 287, 494, 498, 510, 510, 541, 653], "highest_longitudinal_frequency_at_gamma_cm-1": 660, "frequencies_at_zone_boundary_cm-1": {"X": [-80, -25, 41, 58, 73, 83, 105, 113, 117, 131, 136, 142, 143, 176, 176, 249, 295, 314, 495, 514, 522, 546, 590, 638], "L": [-44, 44, 58, 77, 78, 83, 89, 110, 138, 148, 149, 160, 191, 208, 214, 231, 240, 259, 480, 508, 519, 524, 647, 656]}, "dispersion_cm-1": {"(ζ, 0, 0)": {"ζ = 0": [-42, -29, -29, 0, 0, 0, 95, 95, 106, 137, 140, 148, 180, 186, 227, 241, 287, 288, 494, 498, 510, 541, 644, 653], "ζ = 1/4*": [-27, -21, -9, 18, 21, 72, 72, 93, 119, 136, 141, 149, 172, 189, 234, 244, 268, 289, 495, 499, 511, 542, 639, 653], "ζ = 1/2*": [-50, -25, 33, 43, 67, 68, 86, 120, 127, 131, 142, 149, 158, 187, 216, 248, 260, 293, 495, 505, 513, 544, 625, 650], "ζ = 3/4*": [-73, -25, 41, 49, 78, 92, 101, 114, 121, 130, 142, 142, 147, 180, 181, 249, 295, 296, 495, 514, 515, 546, 603, 642], "ζ = 1": [-80, -25, 41, 58, 73, 83, 105, 113, 117, 131, 136, 142, 143, 176, 176, 249, 295, 314, 495, 514, 522, 546, 590, 638]}, "(ζ, ζ, 0)": {"ζ = 0": [-42, -29, -29, 0, 0, 0, 95, 95, 106, 137, 140, 148, 180, 186, 227, 241, 287, 288, 494, 498, 510, 541, 644, 653], "ζ = 1/4*": [-25, 6, 28, 37, 56, 65, 81, 90, 124, 135, 142, 150, 174, 191, 234, 246, 266, 274, 487, 499, 516, 543, 640, 654], "ζ = 1/2*": [-51, -47, 53, 58, 75, 93, 97, 126, 131, 132, 150, 152, 161, 212, 229, 231, 257, 261, 481, 501, 522, 549, 630, 649], "ζ = 3/4*": [-69, -64, 37, 69, 78, 83, 94, 103, 125, 146, 150, 151, 172, 183, 197, 266, 275, 287, 486, 506, 519, 555, 614, 636], "ζ = 1": [-70, -70, -42, 44, 44, 73, 103, 103, 113, 151, 151, 152, 179, 179, 184, 270, 296, 296, 494, 513, 513, 558, 599, 633]}, "(ζ, ζ, ζ)": {"ζ = 0": [-42, -29, -29, 0, 0, 0, 95, 95, 106, 137, 138, 161, 180, 186, 223, 245, 287, 288, 494, 498, 510, 530, 650, 653], "ζ = 1/8*": [-30, -16, -12, 30, 32, 42, 78, 92, 113, 139, 139, 163, 179, 187, 224, 243, 282, 285, 492, 499, 513, 529, 649, 654], "ζ = 1/4*": [29, 37, 40, 42, 57, 69, 70, 97, 114, 143, 144, 166, 178, 190, 227, 235, 268, 277, 487, 502, 517, 525, 648, 655], "ζ = 3/8*": [-31, 45, 51, 67, 72, 79, 85, 111, 123, 147, 148, 163, 184, 201, 218, 235, 248, 266, 482, 506, 521, 522, 647, 656], "ζ = 1/2": [-44, 44, 58, 77, 78, 83, 89, 110, 138, 148, 149, 160, 191, 208, 214, 231, 240, 259, 480, 508, 519, 524, 647, 656]}}, "density_of_states": {"bin_width_cm-1": 40, "percent_of_modes": [4, 12, 12, 16, 10, 5, 6, 4, 0, 0, 0, 0, 12, 4, 0, 4, 5], "percent_imaginary": 6.5}, "mean_frequency_cm-1": null, "zero_point_energy_meV_per_atom": null, "vibrational_entropy_J_per_K_mol_atoms": null, "isochoric_heat_capacity_J_per_K_mol_atoms": null}, "structure": {"cell": {"a": 8.183}, "sites": [["Mn", "4a", 0, 0, 0], ["Nb", "4b", 0.5, 0.5, 0.5], ["F", "24e", 0.2576, 0, 0]], "relaxed_in": "r²SCAN+U (U = 1.7 eV on Mn)", "starting_structure": "a calculated one from the Materials Cloud three-dimensional crystals database, as copied in the data set Massive Atomic Diversity"}, "ground_state": {"method": "r²SCAN+U", "program": "our DFT code", "energy_above_hull_meV_per_atom": 7, "magnetic_order": "antiferromagnetic"}, "notes_on_the_results": {"notes": ["For the interpolation, each force constant, apart from the dipoles' part, which is summed by Ewald's method, is shared among its pair's periodic images, with weights that fall as the seventh power of their distance, and the shares are then adjusted to meet Born and Huang's conditions of rotational invariance and zero stress. That leaves the modes at the superlattice's own wavevectors as they were calculated.", "There are imaginary modes at 4 of the 4 wavevectors that were calculated. The lowest calculated mode is 80i cm⁻¹ at X. It has 100% of its kinetic energy on F. F moves furthest. So the crystal would distort at 0 K, unless zero-point motion prevents it. Heat can make such a structure stable, which harmonic phonons can't show.", "The sums over the modes don't count as values, since they need every mode to be real. With every imaginary mode, which is 6.5% of all, taken as a real one of the same size, the sums over the zone give a mean frequency of 241 cm⁻¹, a zero-point energy of 44.8 meV per atom, and at 298 K an entropy of 32.5 and a heat capacity of 21.4 J/(K·mol of atoms). The lowest gap in the spectrum runs from 314 to 480 cm⁻¹.", "The forces are those of its calculated antiferromagnetic order at 0 K.", "The dispersion's lines are in the reciprocal axes of the conventional cell, and run from Γ up to the wave that doubles the primitive cell. A point with * is interpolated, which is least sure for the lowest branches, and can make a real mode imaginary, or an imaginary one real. At ζ = 0 the longitudinal modes have their shift for that direction. The moments make some equivalent directions unlike. Each line is only one of those, and its indices don't say which.", "The remaining notes are on the crystal's structure and ground state.", "The crystal lies 7 meV per atom above another structure of this formula, a measured one (COD 1507759) in space group R-3.", "In its magnetic order, a distortion strains the crystal by up to 0.2% and shifts atoms by up to 0.05 Å, which is averaged out in the structure that is given.", "The crystal has moments on Nb, which has no U, and in our tests on such compounds the gap in r²SCAN+U was typically a third of HSE06's."]}, "run_times": {"this_property": ["Our DFT code, r²SCAN+U single point, 25 runs (spin-polarised): from 11 s (16 atoms, 256 k-points) to 5.1 min (32 atoms, 128 k-points) on 16 vCPUs, summing to 37 min.", "Our DFT code, PBEsol+U single point, 5 runs (16 atoms, spin-polarised): from 6 s (36 k-points) to 8 s (150 k-points) on 4 vCPUs (AMD EPYC), summing to 33 s.", "Our DFT code, PBEsol+U search for the lowest filling of the orbitals, 2 runs (16 atoms, 8 k-points, spin-polarised, light settings): 3 to 16 s each on 4 vCPUs (AMD EPYC).", "Our DFT code, PBEsol+U relaxation (16 atoms, 36 k-points, spin-polarised, 7 steps): 11 s on 4 vCPUs (AMD EPYC).", "Our DFT code, PBEsol+U single point with band energies, 3 runs (16 atoms, 150 k-points, spin-polarised): from 9 s (bands at 66 k-points) to 12 s (bands at 36 k-points) on 16 vCPUs, summing to 31 s.", "Our DFT code, PBEsol+U DFPT permittivity and Born charges with their ground state (16 atoms, 64 k-points, 64-point k-mesh for the field's response in a reduced basis, spin-polarised): 95 s on 16 vCPUs (AMD EPYC).", "phonopy, phonon spectrum and thermal properties from given force constants (8 atoms): 3 s on 4 vCPUs (AMD EPYC).", "phonopy, phonon spectrum and thermal properties from given force constants (8 atoms): 8 s on 1 vCPU (Intel Xeon).", "phonopy, phonon density of states from given force constants (8 atoms): 3 s on 1 vCPU (Intel Xeon).", "phonopy, phonon dispersion from given force constants (8 atoms): 1 s on 1 vCPU (Intel Xeon).", "Together these used 10 vCPU-hours."]}}